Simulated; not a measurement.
{"formula": "La2CoPtO6", "space_group": "R-3", "property": "electric field gradients and quadrupole couplings", "method": {"name": "r²SCAN+U (U = 2.3 eV on Co)", "program": "dft", "known_error": "In our tests on 74 crystals, none a known magnet or with a U, 83 quadrupole couplings lay typically 10% from the measured ones, but small ones can be far off, and in four salts with nearly degenerate d orbitals Fe's Mössbauer splittings were mostly 1.6 to 3 times too large."}, "notes": ["The gradients are for atoms at rest. Vzz is the tensor's principal value of largest size. A coupling is the size of eQVzz/h, for the isotope's tabulated quadrupole moment Q (Stone, IAEA, INDC(NDS)-0833, 2021).", "Spin–orbit coupling is left out, which can move the gradients at and beside Pt. In our tests it moved some heavy elements' by next to nothing, and Bi's in Bi₂Se₃ by over half.", "The gradients are those of the magnetic state, whose order, uneven filling of the orbitals or slight distortion can give a site a gradient or an asymmetry that the structure's symmetry forbids. Where it makes a site's atoms differ, the largest is given. An NQR line leaves out the hyperfine field of that order, which would split it.", "The remaining notes are on the crystal's structure and ground state.", "In our tests on oxides, the gap in r²SCAN with a U missed measured ones by 0.5 eV on average, and was about as often too wide as too narrow.", "r²SCAN+U can choose the wrong magnetic order, or give one to a crystal that really has none."], "caution": "The crystal's structure or ground state is in some doubt; see the notes after the results.", "structure": {"cell": {"a": 5.705, "c": 13.333}, "sites": [["La", "6c", 0, 0, 0.2511], ["Co", "3a", 0, 0, 0], ["Pt", "3b", 0, 0, 0.5], ["O", "18f", 0.0037, 0.4188, 0.2492]], "relaxed_in": "r²SCAN+U (U = 2.3 eV on Co)", "starting_structure": "a calculated one from the Alexandria database"}, "values": {"sites": {"La": {"Vzz_1e21_V_per_m2": 13.0, "asymmetry": 0.0, "isotope": "139La", "quadrupole_coupling_size_MHz": 64.9, "highest_NQR_line_MHz": 13.9}, "Co": {"Vzz_1e21_V_per_m2": 9.06, "asymmetry": 0.01, "Vzz_axis": "along c", "isotope": "59Co", "quadrupole_coupling_size_MHz": 92.0, "highest_NQR_line_MHz": 19.7}, "Pt": {"Vzz_1e21_V_per_m2": null}, "O": {"Vzz_1e21_V_per_m2": 11.4, "asymmetry": 0.14, "isotope": "17O", "quadrupole_coupling_size_MHz": 7.05, "highest_NQR_line_MHz": 2.11}}}, "ground_state": {"method": "r²SCAN+U", "program": "dft", "energy_above_hull_meV_per_atom": 11, "magnetic_order": "antiferromagnetic"}, "notes_on_the_results": {"notes": ["In 10²¹ V/m², Vzz comes out as +1.11 (asymmetry 0.17) at Pt. That isn't given as a value, since it's what is left of large parts that cancel, on which our codes have disagreed.", "By Löwdin's projections, Co's d orbitals hold 7.22 electrons, and dxy + dx²−y² − (dxz + dyz)/2 − dz² is +0.30, with z along the axis of Vzz. These counts move charge from anions to cations, so they compare only between sites with like neighbours, and to about 0.03 electron. A positive imbalance makes Vzz more positive, but uneven p orbitals, which aren't counted, often outweigh it.", "The remaining notes are on the crystal's structure and ground state.", "The crystal lies 11 meV per atom above another structure of this formula, one from our own calculations in space group P2_1/c.", "The electrons with a U may settle in several states, and this is the lowest that a search found in this cell."]}, "run_times": {"this_property": ["r²SCAN+U single point with electric field gradients (20 atoms, 200 k-points, spin-polarised): 87 s on 16 vCPUs (AMD EPYC).", "r²SCAN+U single point (20 atoms, 200 k-points, spin-polarised): 1.7 min on 16 vCPUs (AMD EPYC).", "Together these used 51 vCPU-minutes."]}}